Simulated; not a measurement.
{"molecule": "SnMe2(vinyl)", "what": "The cross section and rate for the ionisation of dimethyl(vinyl)tin by electrons, with its polarisability, in the gas", "formula": "C4H9Sn", "ligands": {"Me": "methyl", "vinyl": "vinyl"}, "about": "Each species is calculated as one molecule in vacuum, in its lowest form found. Molecules are chosen to fill series, and some have never been made.", "series": ["The ions of MMe2(vinyl), in the gas", "The ions of SnMe2X, in the gas", "The ions of SnMeₙ(vinyl), in the gas", "The ions of SnMe₃₋ₙ(vinyl)ₙ, in the gas"], "method": {"structure": "The lowest form found of the neutral, a doublet, from starts that the learned potential OrbMol-v2 proposed. It was relaxed in ωB97X-D3(BJ), in PySCF.", "cross_section": "The binary-encounter-Bethe (BEB) model of Kim and Rudd (Phys. Rev. A 50, 3954), a formula with no fitted constant, on the binding and kinetic energies of Hartree–Fock orbitals from PySCF 2.15.1. Those are in def2-TZVP. The level with the largest share (94%) of the orbital that ωB97X-D3(BJ)'s ion lacks is moved to ωB97M-V's vertical ionisation energy, as is any that lies above that, and the others keep Hartree–Fock's energies, which are often too deep. The rates depend strongly on those levels, so they're rougher than the peak. It's the total over all the ions that a collision gives, but leaves out excitation followed by autoionisation. Orbitals of like energies are listed together. Atoms beyond Ne have that basis uncontracted, and SBKJC core potentials, after Huo and Kim (Chem. Phys. Lett. 319, 576). Ionisation from those cores is left out.", "on_G₀W₀'s_levels": "The same sum, on ωB97X-D3(BJ)'s orbitals in that basis, with their binding energies from PySCF's G₀W₀ (density-fitted, by analytic continuation), and with no level moved. Each estimates a band of the photoelectron spectrum, without spin–orbit coupling, though beyond about 20 eV a real band often breaks up into satellites. Levels that DFT puts deeper than 40 eV only keep DFT's energies, and are marked so. A level's make-up is Löwdin's, in the free atoms' orbitals. Each spin has levels of its own, which only roughly stand for the ion's multiplets.", "dipole_and_polarisability": "ωB97M-V without its VV10 term, in PySCF, with all electrons in x2c-TZVPPall and diffuse functions. The polarisability is the electronic part alone, from the dipole in small static fields."}, "checks_against_measurements": ["On 13 measured peak cross sections of main-group molecules (etchants, CO2 and halides of Si, Ga, Ge and Sn), BEB on Hartree–Fock's levels is off by a mean of 1.54 Å² (20.6%), and it misses the limits that were set beforehand (20% in values, 50% in their differences, and 85% of those with the right sign). Its mean signed error is -9.8%, and its largest is 3.71 Å². Its differences between related molecules are 38% off, and 10 of the 11 that are clearly not zero have the right sign. On those 13, BEB on G₀W₀'s levels is off by 22.7%, and misses the limits too. On 7 more (alcohols, oxides of nitrogen and C2H2), which are too few to judge, the two are off by 12.5% and 20.6%, or 16.1% and 19.5% with a rough value for SiMe4.", "The rates, and the cross sections away from the peak, aren't checked.", "On 240 measured photoelectron bands up to 20 eV, of 50 small closed-shell molecules with no metal (matched in order), G₀W₀ is off by a mean of 0.24 eV (1.6%) and at most 1.0 eV, which passes the limit of 3% that was set beforehand. On 58 measured first bands of closed shells, many with heavy atoms, G₀W₀ is off by a mean of 0.15 eV (1.3%) and at most 0.5 eV, which passes the limit of 3% that was set beforehand. Radicals' aren't checked.", "On 16 measured polarisabilities (of hydrides, halides, three metallocenes and OsO4), ωB97M-V is off by a mean of 0.31 Å³ (3.6%), which passes the limit of 6% that was set beforehand, as do its trends. It had no case like this one, so this counts as unchecked."], "vertical_ionisation_energy_eV": {"ωB97M-V": 7.14, "PBE0-D3(BJ)": 7.1, "r²SCAN-D4": 7.14, "B2GP-PLYP-D3(BJ)": 7.08, "CCSD(T)": 7.16}, "Hartree–Fock_orbitals_[binding_eV,kinetic_eV,electrons]": [[7.9, 16.7, 1, "moved to the ionisation energy"], [10.1, 25.8, 1], [10.5, 25.8, 3], [10.9, 25.9, 2], [14.2, 24.8, 1], [14.7, 26.2, 4], [15.0, 24.7, 4], [15.2, 24.5, 1], [15.7, 29.2, 1], [16.2, 26.9, 1], [17.1, 22.2, 2], [20.8, 32.2, 2], [25.0, 32.1, 3], [25.4, 30.9, 1], [27.8, 40.0, 2], [305.3, 436.0, 8]], "BEB_cross_section_Å²": {"8 eV": 0.189, "10 eV": 0.618, "12 eV": 1.53, "15 eV": 3.12, "20 eV": 6.62, "30 eV": 11.3, "50 eV": 14.7, "70 eV": 15.2, "100 eV": 14.4, "200 eV": 11.0, "500 eV": 6.26, "1000 eV": 3.75}, "its_peak": {"eV": 66, "Å²": 15.2}, "BEB_rate_coefficient_for_Maxwellian_electrons_m³_per_s": {"kT = 2 eV": {"value": 8.9e-16, "with_the_methods'_highest_and_lowest_ionisation_energies": [8.8e-16, 9.1e-16]}, "kT = 3 eV": {"value": 5.1e-15, "with_the_methods'_highest_and_lowest_ionisation_energies": [5.1e-15, 5.2e-15]}, "kT = 5 eV": {"value": 2.6e-14, "with_the_methods'_highest_and_lowest_ionisation_energies": [2.6e-14, 2.7e-14]}, "kT = 10 eV": {"value": 1.2e-13, "with_the_methods'_highest_and_lowest_ionisation_energies": [1.2e-13, 1.2e-13]}}, "on_G₀W₀'s_levels": {"G₀W₀_levels_[binding_eV,kinetic_eV,electrons,make-up]": [[7.4, 17.8, 1, "56% Sn 5p, 21% C 2p"], [9.9, 27.3, 2, "72% C 2p"], [10.2, 27.0, 3, "77% C 2p"], [10.5, 25.9, 1, "82% C 2p"], [13.5, 28.5, 2, "57% C 2p, 34% H 1s"], [13.9, 25.9, 5, "59% C 2p, 38% H 1s"], [14.2, 25.0, 3, "59% C 2p, 34% H 1s"], [14.5, 27.9, 1, "64% C 2p"], [14.8, 26.9, 1, "61% C 2p"], [15.7, 21.4, 2, "63% C 2p"], [18.7, 32.9, 2, "33% C 2s, 30% H 1s"], [22.0, 32.5, 4, "52% C 2s, 38% H 1s"], [23.9, 40.3, 2, "65% C 2s"], [279.4, 435.5, 8, "99% C 1s", "DFT's"]], "BEB_cross_section_Å²": {"8 eV": 0.107, "10 eV": 0.497, "12 eV": 1.59, "15 eV": 3.54, "20 eV": 7.49, "30 eV": 12.7, "50 eV": 16.2, "70 eV": 16.6, "100 eV": 15.7, "200 eV": 11.9, "500 eV": 6.74, "1000 eV": 4.03}, "its_peak": {"eV": 64, "Å²": 16.6}, "BEB_rate_coefficient_for_Maxwellian_electrons_m³_per_s": {"kT = 2 eV": 8.6e-16, "kT = 3 eV": 5.4e-15, "kT = 5 eV": 2.9e-14, "kT = 10 eV": 1.3e-13}, "agreement": "Its first level, at 7.43 eV, is 4% above ωB97M-V's vertical ionisation energy without its spin–orbit shift. Its peak is 10% above that on Hartree–Fock's levels, and its rate at kT = 3 eV is 5% above theirs."}, "in_ωB97M-V": {"dipole_moment_D": 0.31, "mean_polarisability_Å³": 14.7}, "atoms_in_ωB97X-D3(BJ)_Å": "Sn 0.000 0.000 0.000; C 0.462 -1.667 1.277; H 1.127 -1.354 2.094; H -0.473 -2.057 1.710; H 0.953 -2.474 0.714; C -0.896 1.563 1.176; H -0.176 1.971 1.899; H -1.755 1.147 1.726; H -1.251 2.380 0.531; C -1.684 -2.006 -1.583; C -1.441 -0.702 -1.406; H -1.159 -2.779 -1.007; H -2.422 -2.372 -2.309; H -1.993 0.020 -2.022", "run_times": ["ωB97X-D3(BJ) relaxations of a neutral species, with its vibrations, and its single points in four functionals and with spin–orbit coupling, and its ions at that structure, its Hartree–Fock orbitals and its dipole in small fields, in PySCF (14 atoms): 646 s on 8 vCPUs (AMD EPYC).", "ωB97X-D3(BJ) single points of a neutral and its cation, with the neutral's Hartree–Fock orbitals and G0W0 levels, in PySCF (14 atoms): 113 s on 4 vCPUs (Intel Xeon)."]}